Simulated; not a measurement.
{"formula": "Mn3Fe", "space_group": "Immm", "property": "altermagnetism and spin splitting", "method": {"name": "r²SCAN", "program": "dft", "known_error": "Its classing of a given order agreed with a second analysis for all 137 antiferromagnets in our tests, so it is as sure as the calculated order and structure."}, "notes": ["The remaining notes are on the crystal's structure and ground state.", "r²SCAN puts the magnetic metals Cr, Fe and Co too low in energy beside many of their compounds, so one that has been made can seem unstable, most of all where that element is among its competing phases.", "A non-collinear magnetic order, of which none was calculated, may be lower.", "r²SCAN can give a metal moments that are too large, or that the real one lacks, and can choose the wrong order.", "r²SCAN's large moments on Mn made several metals' volumes over 5% too large in our tests."], "values": {"is_altermagnet": false, "largest_spin_moment_within_a_sphere_μB": 3.3}, "structure": {"cell": {"a": 3.236, "b": 3.94, "c": 7.896}, "sites": [["Mn", "2a", 0, 0, 0], ["Mn", "4j", 0.5, 0, 0.2517], ["Fe", "2c", 0.5, 0.5, 0]], "relaxed_in": "r²SCAN", "starting_structure": "a calculated one from the Alexandria database"}, "ground_state": {"method": "r²SCAN", "program": "dft", "energy_above_hull_meV_per_atom": 47, "magnetic_order": "antiferromagnetic"}, "notes_on_the_results": {"notes": ["In the calculated order, spins are opposed in all of the Mn2–Mn2 pairs at 2.55 Å and in all of the Mn1–Mn2 pairs at 2.56 Å. An element's sites are numbered as they come in the structure. The real crystal's pattern can be another.", "It isn't an altermagnet, since a translation takes one spin's atoms to the other's, which makes the two spins' bands the same at every k-point. None of the orders that were searched is one.", "The remaining notes are on the crystal's structure and ground state.", "The crystal's relaxation began in space group I4/mmm with 4 atoms in the primitive cell, and didn't keep that symmetry."]}}